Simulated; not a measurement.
{"formula": "CaMg5Au2", "space_group": "Immm", "property": "orbital make-up of the electronic states", "method": {"name": "r²SCAN, with Löwdin's projections of the states", "program": "our DFT code", "known_error": "In our tests on 61 crystals, our DFT code and VASP agreed within 0.05 eV on a centre and 1 point on a share nine times in ten, but another choice of orbitals often changes a share by 10 to 60% of itself, and typically moves a centre by 0.1 eV, or by 0.3 for an early metal's d and 0.7 for a metal's p."}, "notes": ["Our DFT code projects the states on free atoms' orbitals, made orthogonal by Löwdin's method, and our own script averages over energy, so counts and shares are approximate.", "A shell's centre is the mean energy of the middle 80% of its filled states, over all its element's atoms, and its marks are the means around their 10% and 90% points. Its count includes its share of the bonds, so a formally empty shell has one too.", "Energies are from the Fermi level, and states are counted down to −12 eV. A shell may have gaps between its marks, so its centre is a mean and needn't be a level. Weight in a distant band can pull a mark far out, and the centre too.", "Densities of states are of both spins, and are converged to about 5%, except beside narrow peaks and in dips. Those at the Fermi level are averaged over about 0.1 eV, so beside a steep edge they take in its tail.", "The empty d shell of Ca is projected on for the shares, and not for the counts.", "The d shell of Ca is wide enough to take in part of the neighbours' states, so its weight at the Fermi level can be too high.", "These states are calculated without spin–orbit coupling, which would split Au 5d."], "caution": "Some of these results are doubtful; see the notes after them.", "structure": {"cell": {"a": 4.222, "b": 8.35, "c": 10.281}, "sites": [["Ca", "2a", 0, 0, 0], ["Mg", "2d", 0.5, 0, 0.5], ["Mg", "8l", 0, 0.1858, 0.3405], ["Au", "4j", 0.5, 0, 0.2362]], "relaxed_in": "r²SCAN", "starting_structure": "a calculated one from the Alexandria database"}, "values": {"filled_shells": {"Au 5d": {"electrons_per_atom": 9.8, "centre_eV": -5.16, "lower_mark_eV": -5.5, "upper_mark_eV": -4.8}}, "states_at_the_fermi_level_per_eV_per_atom": 0.43, "mean_states_per_eV_per_atom_in_ranges_from_the_fermi_level": {"−1.5 to 0 eV": 0.38, "−0.3 to 0 eV": 0.44, "0 to 0.3 eV": 0.44, "0 to 1.5 eV": 0.41}, "shares_at_the_fermi_level_percent": {"Ca 3d": 17, "Au 5d": 2, "the rest": 81}, "states_at_the_fermi_level_per_eV_per_atom_of_its_element": {"Ca 3d": 0.58, "Au 5d": 0.04}}, "ground_state": {"method": "r²SCAN", "program": "our DFT code", "energy_above_hull_meV_per_atom": 36, "magnetic_order": "none"}, "notes_on_the_results": {"notes": ["Within 1.5 eV of the Fermi level the density of states, per eV and atom and averaged over about 0.1 eV, is highest (0.46) at −0.60 eV. Within 1.5 eV of the Fermi level it is lowest (0.30) at −1.10 eV.", "The rest of the states lies in shells that aren't named, such as most elements' outer s, or in no orbital, as between the atoms. At the Fermi level it is so large that the named shells are a poor description. Most metals' empty p shells aren't projected on, so their neighbours' counts and shares take in part of that weight."]}, "run_times": {"this_property": ["Our DFT code, r²SCAN single point with density of states, 2 runs (8 atoms, 10×10×10 k-mesh, 17×17×17 k-mesh for the density of states): 36 to 44 s each on 16 vCPUs.", "Of these, the runs added for the analysis of the shells (methods run: r²SCAN) used 12 vCPU-minutes.", "Of these, the runs added for the analysis of the Fermi level (methods run: r²SCAN) used 9.6 vCPU-minutes.", "A calculation may also rest on runs that weren't added for it."]}}